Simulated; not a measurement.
{"formula": "ZnO", "crystal": "ZnO", "space_group": "P6_3mc", "property": "how much a point defect lowers the lattice thermal conductivity", "of": {"defect": "a vacancy on Zn's site", "site": "2b (0.3333, 0.6667, -0.0003)", "charge": -2, "unpaired_electrons": 0, "masses_amu": {"Zn": 65.4}, "1e20_per_cm3_as_percent_of_the_atoms": 0.12}, "series": ["Defects on Zn's site in ZnO, at a charge of −2, as scatterers of heat", "A vacancy on Zn's site in ZnO, at each charge, as a scatterer of heat", "A vacancy on Zn's site in different crystals, at a charge of −2, as a scatterer of heat"], "method": {"programs": "VASP 6.6.1 for the forces, phono3py 4.13 for three-phonon scattering and the Boltzmann equation, FourPhonon 1.3 for four-phonon scattering, and our own scripts for the sum over the three lowest branches, isotope scattering (by Tamura's formula), relaxations, force constants and T-matrix", "steps": ["The defect was relaxed in r²SCAN from only 3 starting structures, which ended within 0.01 eV of each other, and the lowest was kept, so a lower structure may have been missed. Its charge and spin were chosen to give a closed shell, and we haven't checked that this charge is the stable one at any Fermi level.", "It was relaxed in r²SCAN in supercells of 72 and 192 sites, and from r²SCAN's structure in HSE06 and in PBEsol in 72, each at that method's own lattice constants, in a uniform background charge. Since one k-point can distort a defect in the small supercell, r²SCAN relaxed it there with 3 symmetric ones, and the force that one alone then leaves was taken out of the other two methods' relaxations. Its distances and stretching constants are given for the large supercell in r²SCAN, and for the small one in the other two.", "In each of those, force constants were calculated for the first neighbours of the vacant site, and for any far-moved or spin-bearing atoms and their neighbours, by moves of ±0.02 Å, with symmetry used for equivalent atoms. In r²SCAN's small supercell that was done for the nearest 17 atoms, out to about the second neighbours, and every method takes the outer ones' part from there. In r²SCAN's large supercell it was also done for 2 atoms at the ends of the bonds beyond those that the strain weakens most, and every method takes their part from there. HSE06 and PBEsol take the change from the small supercell to the large one from r²SCAN. Further out, to about 9 Å, the change in the force constants comes from the defect's strain and the pure crystal's third-order constants.", "Each phonon's rate of scattering is the T-matrix's, which holds to all orders for one defect in an endless crystal (after Mingo and others, 2010). It's averaged over the defect's orientations, multiplied by the concentration, and added to the phonon's other rates. A rate that is given for a frequency is a weighted mean over the phonons within about 12% of it, each scaled to it as the fourth power (or within about 20% and as the square, for the pure crystal's). So near a sharp resonance it can be far from the rate at that very frequency. Mass and bonds interfere, so their separate parts don't add up to the whole. A resonance here is a frequency at which one scattering channel's phase shift rises through an odd multiple of π/2, where that channel scatters as strongly as it can. It may be sharp or very broad, and is counted only if the shift goes on by at least 0.1π before it falls back. The shifts are found with the crystal's spectrum smoothed over about 0.2% of its highest frequency, so a resonance that needs a sharper feature of that spectrum, such as a flat band's edge, isn't counted. In 200 tests on coarser grids of frequencies and wavevectors, 96% gave the same result within 3%. In the others the lowest resonance moved by up to 60%, or was found on only one grid.", "The pure crystal was relaxed in each method, at 0 K and with no thermal expansion. HSE06's was relaxed in r²SCAN with the hybrid's change in the forces and stress added, as found in a supercell of 72 atoms.", "Its harmonic force constants come from moving each atom by ±0.02 Å, in r²SCAN in a supercell of 192 atoms. HSE06's and PBEsol's are those, plus the method's own difference from r²SCAN in 72 atoms. Each supercell has one k-point, away from Γ, and a cutoff of 420 eV. The dipoles' long-range part has VASP's Born charges in PBEsol, and the electronic permittivity in r²SCAN from our DFT code. It's multiplied by 1.09 in HSE06 and 0.88 in PBEsol, as fitted to their distant force constants.", "Its third- and fourth-order constants were fitted to the forces in small, randomly shaken supercells, in r²SCAN and in PBEsol. HSE06 has no fit of its own. It takes r²SCAN's, with the third order multiplied by 0.94, the ratio of the two methods' cubic forces in one shaken supercell.", "The conductivity is the lattice's alone, with three-phonon, four-phonon and natural isotope scattering, and is a mean over directions unless one is named. Relaxation times were summed over a mesh of 10,625 wavevectors, except in the three lowest branches, which our own script summed over 6,000 distinct ones that crowd towards Γ. There the three- and four-phonon rates are interpolated, with the three-phonon ones near Γ calculated on meshes two and four times as fine. For longer waves than were calculated, both are taken to fall as the square of the frequency. What the full solution of the Boltzmann equation adds to the relaxation times' result was taken from a mesh of 2,025 wavevectors, and the tunnelling between branches was added."], "known_error": "This method missed our pass mark against measurements at 300 K. For 11 impurities that give few free carriers, r²SCAN's added thermal resistivity is typically off by a factor of 1.6, either way, where the mark was 1.5. The worst three are off by 2.5 to 3, and the conductivity itself typically by 22%. Of 21 pairs of their samples that differ clearly, 15 are in the right order. A twelfth impurity gave no result. No oxide is in that check. It's much worse for dopants that give free carriers. For five in Si, 3C-SiC and GaN, the measured added resistivity is typically four times r²SCAN's, and can be far more, probably because the carriers' own scattering is left out. So these values aren't those of a crystal with that many free carriers. The change in the force constants is cut off beyond the nearest atoms, in every method alike. Against r²SCAN's own forces for a frozen sound wave, on ten dopants, that put the bonds' part of the scattering off by about 10% in the middle of the acoustic band, and by a typical factor of 1.5 (2.7 at worst) at the lowest frequencies tested, either way. Against published calculations of 12 defects, r²SCAN's added resistivity is within 40% for nine. For three shallow dopants it's about two to four times smaller than theirs, which we haven't explained."}, "results": {"r²SCAN": {"mean_conductivity_at_300_K_without_free_carriers_W_per_m_K": {"pure": 45.6, "1e17 per cm³": 45.5, "1e18 per cm³": 44.8, "1e19 per cm³": 39.3, "1e20 per cm³": 21.7, "1e21 per cm³": 6.72}, "defects_per_cm3_that_lower_it_by": {"a tenth": 6.8e+18, "half": 8.9e+19}, "with_1e20_defects_per_cm3": {"fall_at_300_K_percent": 52, "added_thermal_resistivity_at_300_K_m_K_per_kW": 24, "other_conductivities_W_per_m_K": {"across c, at 300 K": {"pure": 44.1, "with_defects": 21.0}, "along c, at 300 K": {"pure": 48.6, "with_defects": 23.3}, "at 200 K": {"pure": 77.9, "with_defects": 28.6}, "at 400 K": {"pure": 31.5, "with_defects": 17.6}, "at 600 K": {"pure": 18.9, "with_defects": 12.6}, "with boundaries that limit free paths to 20 nm, at 300 K": {"pure": 11.0, "with_defects": 7.95}, "with boundaries that limit free paths to 100 nm, at 300 K": {"pure": 22.2, "with_defects": 12.5}, "with boundaries that limit free paths to 1000 nm, at 300 K": {"pure": 36.3, "with_defects": 17.3}}, "below_which_half_of_the_heat_is_carried_by_relaxation_times_at_300_K": {"frequency_THz": {"pure": 2.4}, "free_path_nm": {"pure": 98}}, "mean_scattering_rates_of_phonons_at_300_K_per_ns": {"1.5 THz": {"by_the_defects": 32, "in_the_pure_crystal": 14}, "2 THz": {"by_the_defects": 57, "in_the_pure_crystal": 22}, "3 THz": {"by_the_defects": 87, "in_the_pure_crystal": 72}, "4 THz": {"by_the_defects": 87, "in_the_pure_crystal": 120}}}, "lowest_resonance": {"frequency_THz": 1.8}, "the_neighbours_of_the_empty_site": [{"to": "3 O", "distance_Å": 2.16}, {"to": "1 O", "distance_Å": 2.36}], "Zn's_neighbours_in_the_pure_crystal": [{"to": "3 O", "distance_Å": 1.97, "stretching_constant_eV_per_Å2": 6.0}, {"to": "1 O", "distance_Å": 1.98, "stretching_constant_eV_per_Å2": 5.6}]}, "HSE06": {"mean_conductivity_at_300_K_without_free_carriers_W_per_m_K": {"pure": 51.5, "1e17 per cm³": 51.5, "1e18 per cm³": 50.7, "1e19 per cm³": 44.6, "1e20 per cm³": 25.2, "1e21 per cm³": 8.2}, "defects_per_cm3_that_lower_it_by": {"a tenth": 6.9e+18, "half": 9.4e+19}, "with_1e20_defects_per_cm3": {"fall_at_300_K_percent": 51, "added_thermal_resistivity_at_300_K_m_K_per_kW": 20, "other_conductivities_W_per_m_K": {"across c, at 300 K": {"pure": 50.4, "with_defects": 24.7}, "along c, at 300 K": {"pure": 53.7, "with_defects": 26.1}, "at 200 K": {"pure": 88.8, "with_defects": 33.9}, "at 400 K": {"pure": 35.4, "with_defects": 20.1}, "at 600 K": {"pure": 21.1, "with_defects": 14.2}, "with boundaries that limit free paths to 20 nm, at 300 K": {"pure": 11.0, "with_defects": 8.01}, "with boundaries that limit free paths to 100 nm, at 300 K": {"pure": 22.6, "with_defects": 12.9}, "with boundaries that limit free paths to 1000 nm, at 300 K": {"pure": 39.1, "with_defects": 18.8}}, "below_which_half_of_the_heat_is_carried_by_relaxation_times_at_300_K": {"frequency_THz": {"pure": 2.3}, "free_path_nm": {"pure": 140}}, "mean_scattering_rates_of_phonons_at_300_K_per_ns": {"1.5 THz": {"by_the_defects": 17, "in_the_pure_crystal": 11}, "2 THz": {"by_the_defects": 78, "in_the_pure_crystal": 18}, "3 THz": {"by_the_defects": 94, "in_the_pure_crystal": 66}, "4 THz": {"by_the_defects": 89, "in_the_pure_crystal": 130}}}, "lowest_resonance": {"frequency_THz": 2.0}, "the_neighbours_of_the_empty_site": [{"to": "3 O", "distance_Å": 2.16}, {"to": "1 O", "distance_Å": 2.32}], "Zn's_neighbours_in_the_pure_crystal": [{"to": "3 O", "distance_Å": 1.98, "stretching_constant_eV_per_Å2": 5.6}, {"to": "1 O", "distance_Å": 1.99, "stretching_constant_eV_per_Å2": 5.2}]}, "PBEsol": {"mean_conductivity_at_300_K_without_free_carriers_W_per_m_K": {"pure": 44.0, "1e17 per cm³": 43.9, "1e18 per cm³": 43.1, "1e19 per cm³": 37.7, "1e20 per cm³": 20.8, "1e21 per cm³": 6.56}, "defects_per_cm3_that_lower_it_by": {"a tenth": 6.4e+18, "half": 8.7e+19}, "with_1e20_defects_per_cm3": {"fall_at_300_K_percent": 53, "added_thermal_resistivity_at_300_K_m_K_per_kW": 25, "other_conductivities_W_per_m_K": {"across c, at 300 K": {"pure": 42.8, "with_defects": 20.1}, "along c, at 300 K": {"pure": 46.3, "with_defects": 22.2}, "at 200 K": {"pure": 75.2, "with_defects": 27.5}, "at 400 K": {"pure": 30.4, "with_defects": 16.7}, "at 600 K": {"pure": 17.9, "with_defects": 11.9}, "with boundaries that limit free paths to 20 nm, at 300 K": {"pure": 10.4, "with_defects": 7.48}, "with boundaries that limit free paths to 100 nm, at 300 K": {"pure": 20.8, "with_defects": 11.8}, "with boundaries that limit free paths to 1000 nm, at 300 K": {"pure": 34.5, "with_defects": 16.3}}, "below_which_half_of_the_heat_is_carried_by_relaxation_times_at_300_K": {"frequency_THz": {"pure": 2.2}, "free_path_nm": {"pure": 110}}, "mean_scattering_rates_of_phonons_at_300_K_per_ns": {"1.5 THz": {"by_the_defects": 73, "in_the_pure_crystal": 13}, "2 THz": {"by_the_defects": 45, "in_the_pure_crystal": 22}, "3 THz": {"by_the_defects": 83, "in_the_pure_crystal": 77}, "4 THz": {"by_the_defects": 83, "in_the_pure_crystal": 120}}}, "lowest_resonance": {"frequency_THz": 1.6}, "the_neighbours_of_the_empty_site": [{"to": "3 O", "distance_Å": 2.11}, {"to": "1 O", "distance_Å": 2.26}], "Zn's_neighbours_in_the_pure_crystal": [{"to": "4 O", "distance_Å": 1.97, "stretching_constant_eV_per_Å2": 5.6}]}}, "agreement": "At 300 K, 1e20 of these defects per cm³ lower the mean conductivity by 52% in r²SCAN, 51% in HSE06 and 53% in PBEsol. So the methods roughly agree on the added resistivity, whose largest value is 1.25 times the smallest. The lowest resonance is at 1.8 THz in r²SCAN, 2.0 THz in HSE06 and 1.6 THz in PBEsol.", "structure": {"host": {"cell_in_Å": {"r²SCAN": {"a": 3.241, "c": 5.22}, "HSE06": {"a": 3.255, "c": 5.244}, "PBEsol": {"a": 3.236, "c": 5.225}}, "sites_in_r²SCAN": [["Zn", "2b", 0.3333, 0.6667, -0.0003], ["O", "2b", 0.3333, 0.6667, 0.3793]], "starting_structure": "a measured one from the Crystallography Open Database"}, "nearby_atoms_in_r²SCAN_in_Å_from_the_empty_site_with_x_along_a_and_y_in_the_plane_of_a_and_b": [["O", -1.77, -1.02, -0.69], ["O", 1.77, -1.02, -0.69], ["O", 0.0, 2.04, -0.69], ["O", 0.0, 0.0, 2.36], ["Zn", 1.58, -0.92, -2.57], ["Zn", 0.0, 1.83, -2.57], ["Zn", -1.59, -0.92, -2.57], ["Zn", 1.62, -0.94, 2.55], ["Zn", 0.0, 1.87, 2.55], ["Zn", -1.62, -0.94, 2.55], ["Zn", -1.6, 2.77, -0.01], ["Zn", 1.6, -2.77, -0.01], ["Zn", 3.2, 0.0, -0.01], ["Zn", 1.6, 2.77, -0.01], ["Zn", -3.2, 0.0, -0.01], ["Zn", -1.6, -2.77, -0.01], ["O", 0.0, 0.0, -3.31]]}, "notes": {"on all the methods": ["These values are for this defect alone, spread at random, with no clusters or precipitates. The higher concentrations may be far more than the crystal can dissolve.", "A charged defect comes with free carriers or with other defects that balance its charge, and their own scattering is left out, as is any heat that carriers conduct. For a shallow dopant, the free carriers can scatter more than the dopant does.", "The charge's pull on the ions is included only within the supercell. In 16 tests in r²SCAN, carrying it on to 11 Å by Coulomb's law typically raised the added resistivity by about 10% (from −4 to +21%), so it's probably a little low here, unless other charges screen that pull. The rates at the lowest frequencies typically rose by half, and at most nearly threefold, while some others fell. In 56 more tests it moved the lowest resonance by over 10% in about a tenth, and at most by a factor of two.", "Spin–orbit coupling is left out.", "In r²SCAN, the added resistivity at 1e20 per cm³ changes by 4.3% without the finest mesh of wavevectors, by relaxation times, and by 4.4% if the second neighbours' own force constants come from the strain alone.", "The pure crystal's own force constants and scattering rates were calculated once beforehand, in 715 core-hours, which the runs below leave out.", "VASP prints its BRMIX warning once in a charged cell's first, rough run, since that starts from neutral atoms' density. That one is harmless."], "on r²SCAN": ["An atom beside the defect is held so loosely that it would move by 0.22 Å (root mean square) along its softest direction at 300 K, against 0.09 Å in the pure crystal. Harmonic force constants describe that poorly, so these values are rough."], "on HSE06": ["An atom beside the defect is held so loosely that it would move by 0.20 Å (root mean square) along its softest direction at 300 K, against 0.09 Å in the pure crystal. Harmonic force constants describe that poorly, so these values are rough."], "on PBEsol": ["An atom beside the defect is held so loosely that it would move by 0.26 Å (root mean square) along its softest direction at 300 K, against 0.09 Å in the pure crystal. Harmonic force constants describe that poorly, so these values are rough."]}, "run_times": ["r²SCAN relaxation in VASP, 8 runs (71 to 191 atoms): 327 to 3,501 s each on 32 vCPUs (AMD EPYC, Intel Xeon).", "r²SCAN relaxation in VASP (71 atoms): 170 s on 16 vCPUs (AMD EPYC).", "r²SCAN force constants in VASP, 2 runs (71 atoms): 1,214 to 3,105 s each on 16 vCPUs (AMD EPYC).", "the change in the force constants, and the supercell's stability, 10 runs: 1 to 3 s each on 4 vCPUs (AMD EPYC, Intel Xeon).", "r²SCAN force constants in VASP, 5 runs (191 atoms): 2,030 to 5,310 s each on 32 vCPUs (AMD EPYC, Intel Xeon).", "the T-matrix, and the Boltzmann equation in phono3py, 3 runs: 167 to 297 s each on 16 vCPUs (AMD EPYC, Intel Xeon).", "the scattering's phase shifts, for any resonances, 3 runs: 63 to 75 s each on 16 vCPUs (AMD EPYC, Intel Xeon).", "HSE06 relaxation in VASP (71 atoms): 1,168 s on 32 vCPUs (Intel Xeon).", "HSE06 force constants in VASP, 2 runs (71 atoms): 1,187 to 1,917 s each on 32 vCPUs (AMD EPYC, Intel Xeon).", "PBEsol relaxation in VASP (71 atoms): 251 s on 16 vCPUs (AMD EPYC).", "PBEsol force constants in VASP (71 atoms): 675 s on 16 vCPUs (AMD EPYC)."]}